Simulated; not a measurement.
{"title": "Ligand's substitution by a radical, on hydroxylated β-Ga₂O₃(010), with 5.8 terminal OH and 5.8 bridging OH per nm²: first GaEt₃ binds at O–H and loses Et as C₂H₆; and in this step the radical OH replaces the grafted group's Et, which leaves as a radical", "sort": "ligand's substitution by a radical", "process": "Steps of this sort occur in a plasma's half-cycle of atomic layer deposition. These molecules and this surface are one of many combinations that were calculated for comparison, and need not be a working process.", "equation": "O–GaEt₂* + OH → O–GaEt(OH)* + Et", "notation": "A star marks what is bound to the surface. The atoms before a grafted atom count the surface's hydrogens that its ligands have taken, and it may be bonded to more. Et is ethyl.", "surface": "hydroxylated β-Ga₂O₃(010), with 5.8 terminal OH and 5.8 bridging OH per nm², carrying the product of O–H* + GaEt₃ → O–GaEt₂* + C₂H₆. Its Ga atom is bonded to one O and one OH of the face's own", "molecules": ["GaEt₃, triethylgallium (TEGa)", "OH, hydroxyl radical"], "series": [{"series": "on several surfaces: first GaEt₃ binds at X–H and loses Et as C₂H₆; and in this step the radical OH replaces the grafted group's Et, which leaves as a radical", "what_changes": "the surface", "here": "hydroxylated β-Ga₂O₃(010), with 5.8 terminal OH and 5.8 bridging OH per nm²"}, {"series": "on hydroxylated β-Ga₂O₃(010), with 5.8 terminal OH and 5.8 bridging OH per nm²: first GaL₃ binds at O–H and loses L as HL; and in this step the radical OH replaces the grafted group's L, which leaves as a radical", "what_changes": "the ligand L", "here": "Et"}, {"series": "on hydroxylated β-Ga₂O₃(010), with 5.8 terminal OH and 5.8 bridging OH per nm²: first GaEt₃ binds at O–H and loses Et as C₂H₆; and in this step the radical R replaces the grafted group's Et, which leaves as a radical", "what_changes": "the radical R", "here": "OH"}], "method": {"slab": "The slab was cut from the bulk crystal, with 6 planes, of which the lowest 2 are held. Water was split on it, at places that were sought with the learned potential PET-MAD and ranked in r²SCAN+rVV10. Its back has the same ending, which is held too. The cell has r²SCAN+rVV10's own lattice constants. For this record DFT relaxed all but the 64 held atoms of the slab's 182 (Ga₄₉C₄H₄₁O₈₈), in a periodic cell of 11.59 by 12.21 Å at 104° (1.37 nm²) that is 27.5 Å high.", "dft": "Plane-wave PAW DFT in our DFT code, with a cutoff of 540 eV (around which the plane waves fade out), the Γ point alone, Gaussian smearing of 0.01 eV and a dipole correction. Each gas is one molecule in a box, at the same cutoff. Structures were converged on r²SCAN+rVV10's own forces, to 0.03 eV/Å unless a doubt says otherwise, by our optimiser, in which a learned potential only chooses the next point. Each energy is then a single point with a search for lower electronic states, magnetic ones included. The values in HSE06-D3(BJ), rev-vdW-DF2, RPBE and ωB97M-V are such single points on r²SCAN+rVV10's structures, and not those methods' own minima or saddles. RPBE has no dispersion term, so can put a state that dispersion binds, as it does a large adsorbed molecule, far too high.", "search": "The radical was set down by rule at the 2 most open sites, and the path was sought in DFT from there. A wider search, with a learned potential, gave no path that DFT followed without other bonds changing. Another path, or another reaction altogether, may exist.", "zero_point_terms": "They are harmonic, from the vibrations of 16 atoms at and around the reacting bonds, with all the others held. Each is for r²SCAN+rVV10's own states, and needn't suit a method whose value is between others.", "warnings": "The optimiser's points go through the program's interface for dynamics, which can warn of a trajectory's energy whenever the search jumps to an unrelated structure. A real change of electronic state at a given structure shows against its single point, and is then listed as a doubt."}, "known_errors": ["This sort of step hasn't been checked against measurements. Where 17 of our saddles' energies from the gas were set against experiments, mostly for small molecules on silicon and metals, r²SCAN+rVV10 was off by 0.38 eV on average (70% of their mean size), and too low in 16. On the same structures the error was 0.30 eV (55%) in rev-vdW-DF2, 0.28 eV (51%) in RPBE.", "On our structures, mostly of non-metals, VASP's single points repeated 133 of r²SCAN+rVV10's barriers to 0.008 eV on average (1% of their mean size), and 159 reaction energies to 0.012 eV (1%). A finer k-mesh moved such values by under 0.01 eV on average (under 1%), and by 0.17 eV at most.", "Energies are electronic ones, extrapolated to no smearing, with no zero-point, thermal or entropy terms and no spin–orbit coupling. They hold for this slab and coverage, and the slab's size wasn't varied for this case."], "doubts": ["Some of these results are doubtful; see the notes after them."], "reacting_bonds": {"site_and_mechanism": "at the grafted Ga", "bonds_to_form": ["Ga168–O183"], "bonds_to_break": ["Ga168–C177"]}, "outcome": "No barrier was found along this path. DFT followed it downhill to the reacted state. It starts 0.26 eV below the reactants apart, with the gas's nearest atom 2.0 Å from one of the surface's. The path's largest rise is from the path's end to the products apart.", "values": [{"quantity": "barrier from the path's start to its end", "definition": "No saddle was found, in r²SCAN+rVV10. The other methods didn't test that.", "eV": {"r²SCAN+rVV10": 0.0}}, {"quantity": "largest rise", "definition": "Each method's own largest rise from one state to a later one, between the reactants and the products, among the states that it calculated. In r²SCAN+rVV10 it's from the path's end to the products apart.", "eV": {"r²SCAN+rVV10": 0.38, "HSE06-D3(BJ)": 0.37, "rev-vdW-DF2": 0.34, "RPBE": 0.0, "ωB97M-V": 0.36}, "agreement": "The slab's 4 methods with dispersion span 0.04 eV, or 11% of r²SCAN+rVV10's value.", "zero_point_term_to_add_eV": {"r²SCAN+rVV10": -0.06}}, {"quantity": "reaction energy", "definition": "The energy of the products apart less that of the reactants apart. It's negative where the step releases energy. The surface after was relaxed from this path's end, and may not be in its lowest form.", "eV": {"r²SCAN+rVV10": -1.97, "HSE06-D3(BJ)": -1.8, "rev-vdW-DF2": -1.99, "RPBE": -2.2, "ωB97M-V": -1.77}, "agreement": "The slab's 4 methods with dispersion agree on the sign, and span 0.22 eV, or 11% of r²SCAN+rVV10's value. RPBE, without dispersion, has the same sign as r²SCAN+rVV10.", "zero_point_term_to_add_eV": {"r²SCAN+rVV10": -0.02}}, {"quantity": "reaction energy to the lowest product found", "definition": "The same equation's energy, to the lowest product of a separate search over sites and conformers, which a learned potential proposed and DFT relaxed. No path to that product was calculated. This case's series take this value. Its route or site, before it relaxed: at the grafted Ga. In it Ga168 is bonded to O138, O183, C177 and O155; O183 is bonded to H184, Ga168 and Ga127.", "eV": {"r²SCAN+rVV10": -2.57, "HSE06-D3(BJ)": -2.34, "rev-vdW-DF2": -2.47, "RPBE": -2.67, "ωB97M-V": -2.42}, "agreement": "The slab's 4 methods with dispersion agree on the sign, and span 0.23 eV, or 9% of r²SCAN+rVV10's value. RPBE, without dispersion, has the same sign as r²SCAN+rVV10."}, {"quantity": "reaction energy before anything leaves", "definition": "The energy of the path's end less that of the reactants apart.", "eV": {"r²SCAN+rVV10": -2.35, "HSE06-D3(BJ)": -2.17, "rev-vdW-DF2": -2.33, "RPBE": -2.06, "ωB97M-V": -2.13}, "agreement": "The slab's 4 methods with dispersion agree on the sign, and span 0.22 eV, or 9% of r²SCAN+rVV10's value. RPBE, without dispersion, has the same sign as r²SCAN+rVV10.", "zero_point_term_to_add_eV": {"r²SCAN+rVV10": 0.04}}, {"quantity": "desorption energy of what leaves", "definition": "The energy of the products apart less that of the path's end. It includes the surface's relaxation afterwards, and no barrier to it was searched for.", "eV": {"r²SCAN+rVV10": 0.38, "HSE06-D3(BJ)": 0.37, "rev-vdW-DF2": 0.34, "RPBE": -0.14, "ωB97M-V": 0.36}, "agreement": "The slab's 4 methods with dispersion agree on the sign, and span 0.04 eV, or 11% of r²SCAN+rVV10's value. RPBE, without dispersion, has the opposite sign to r²SCAN+rVV10.", "zero_point_term_to_add_eV": {"r²SCAN+rVV10": -0.06}}], "states": {"about": "All of these are r²SCAN+rVV10's, unless a key names another method. An atom's number is its place in the cell, and a bonded neighbour is any atom within about 1.3 times the sum of the covalent radii, which at a saddle can be a mere contact. Energies count from the surface before the step, with any arriving gas far away. Stiff vibrations are the harmonic ones above 1300 cm⁻¹, of the atoms around the reacting bonds alone. Atoms' moments are Hirshfeld's. A slab's gap and edges are those of the whole thin slab at its k-points, surface states and underside included, so they aren't the material's own. Where a molecule has no bound empty level, its LUMO is a state of its box. The dipole is the whole cell's, and is positive where its positive end is on top.", "in_order": [{"state": "the surface before the step", "is": "a minimum", "lengths_Å": {"Ga168–C177": 1.99}, "bonded_neighbours_Å": {"Ga168": "O138 1.93, O155 2.00, C170 1.97, C177 1.99", "C177": "H181 1.10, H182 1.10, C176 1.53, Ga168 1.99"}, "bader_charges_e": {"Ga168": 1.54, "C177": -0.35}, "gap_eV": {"r²SCAN+rVV10": 2.6, "HSE06-D3(BJ)": 3.53}, "band_edges_from_the_vacuum_eV": {"r²SCAN+rVV10": {"highest_filled": -5.9, "lowest_empty": -3.3}, "HSE06-D3(BJ)": {"highest_filled": -6.47, "lowest_empty": -2.94}}, "dipole_e_Å": 0.08}, {"state": "the arriving gas", "is": "a molecule of HO", "stiff_vibrations_per_cm": [3717], "bonded_neighbours_Å": {"O183": "H184 0.97"}, "bader_charges_e": {"O183": -0.56}, "moments_muB": {"molecule": 1.0, "O183": 0.96}, "homo_lumo_gap_eV": {"r²SCAN+rVV10": 2.34, "HSE06-D3(BJ)": 4.1}}, {"state": "the path's start", "is": "no minimum, but the point from which DFT's free relaxation began, as a rule placed it", "energy_eV": -0.26, "lengths_Å": {"Ga168–O183": 3.09, "Ga168–C177": 2.03}}, {"state": "the path's end", "is": "a minimum", "energy_eV": -2.35, "lengths_Å": {"Ga168–O183": 1.83, "Ga168–C177": 4.03}, "bonded_neighbours_Å": {"Ga168": "O183 1.83, O138 1.90, O155 1.96, C170 1.95", "C177": "H181 1.08, H182 1.08, C176 1.48", "O183": "H184 0.97, Ga168 1.83"}, "bader_charges_e": {"Ga168": 1.71, "C177": -0.1, "O183": -1.26}, "moments_muB": {"cell": 1.0, "C177": 0.68}, "gap_eV": {"r²SCAN+rVV10": 2.24, "HSE06-D3(BJ)": 3.11}, "dipole_e_Å": 0.05}, {"state": "the surface after the step", "is": "a minimum", "lengths_Å": {"Ga168–O183": 1.84}, "stiff_vibrations_per_cm": [1449, 3045, 3089, 3766, 3872], "bonded_neighbours_Å": {"Ga168": "O183 1.84, O138 1.89, O155 1.97, C170 1.96", "O183": "H184 0.96, Ga168 1.84"}, "bader_charges_e": {"Ga168": 1.71, "O183": -1.26}, "gap_eV": {"r²SCAN+rVV10": 3.35, "HSE06-D3(BJ)": 4.36}, "band_edges_from_the_vacuum_eV": {"r²SCAN+rVV10": {"highest_filled": -6.63, "lowest_empty": -3.28}, "HSE06-D3(BJ)": {"highest_filled": -7.28, "lowest_empty": -2.92}}, "dipole_e_Å": 0.1}, {"state": "the leaving gas", "is": "a molecule of C₂H₅", "bonded_neighbours_Å": {"C177": "H182 1.08, H181 1.08, C176 1.48"}, "bader_charges_e": {"C177": -0.07}, "moments_muB": {"molecule": 1.0, "C177": 0.74}, "homo_lumo_gap_eV": {"r²SCAN+rVV10": 3.42, "HSE06-D3(BJ)": 4.01}}]}, "structures": {"about": "Positions in Å of the reacting groups and the atoms that hold them, with the vacuum along +z. The slab is periodic in its plane, so two bonded atoms may be printed a cell apart. The minima and saddles are r²SCAN+rVV10's.", "the path's start": "O138 8.69 5.87 15.77; O155 10.40 7.62 17.21; Ga168 8.77 6.63 17.54; C170 7.41 7.99 18.05; C176 7.52 4.24 18.54; C177 8.62 5.21 18.97; H178 6.61 4.76 18.24; H179 7.82 3.58 17.72; H180 7.25 3.56 19.37; H181 9.56 4.72 19.25; H182 8.30 5.75 19.86; O183 10.73 7.02 19.89; H184 10.46 7.33 20.77", "the path's end": "O138 8.70 5.90 15.74; O155 10.40 7.71 17.16; Ga168 8.72 6.74 17.44; C170 7.40 7.99 18.17; C176 6.89 2.77 18.93; C177 6.51 4.08 19.51; H178 7.36 2.86 17.95; H179 7.57 2.21 19.58; H180 6.00 2.12 18.79; H181 6.43 4.21 20.58; H182 6.13 4.87 18.88; O183 9.21 5.39 18.57; H184 8.49 5.09 19.14"}, "notes_on_the_results": {"doubts": ["This path's product lies 0.6 eV above the lowest that was found in r²SCAN+rVV10, so the rise to it is this path's alone, and the step's may be far lower."]}, "run_times": ["search for the lowest product with the learned potential PET-MAD and D3(BJ), 2 runs (184 to 190 atoms): 513 to 984 s each on 16 vCPUs (AMD EPYC, Intel Xeon).", "first guesses at the step's saddles with the learned potential PET-MAD and D3(BJ) (190 atoms): 871 s on 16 vCPUs (AMD EPYC).", "relaxations with a learned potential, and not DFT (182 atoms): 80 s on one shared H100.", "checks of the proposed structures with the learned potential PET-MAD and D3(BJ) (190 atoms): 61 s on 8 vCPUs (AMD EPYC).", "r²SCAN+rVV10 relaxation in our DFT code, with the learned potential PET-MAD choosing the steps, 11 runs (168 to 182 atoms): 39 to 216 s each on 16 vCPUs (AMD EPYC, Intel Xeon).", "r²SCAN+rVV10 single point in our DFT code, with a search for lower electronic states, 13 runs (168 to 184 atoms): 55 to 273 s each on 16 vCPUs (AMD EPYC, Intel Xeon, Intel Xeon 6975P-C).", "r²SCAN+rVV10 relaxation of a molecule in our DFT code, with the learned potential PET-MAD choosing the steps, 3 runs (2 to 22 atoms): 30 to 77 s each on 8 vCPUs (AMD EPYC, Intel Xeon).", "r²SCAN+rVV10 single point of a molecule in our DFT code, with a search for lower electronic states, 3 runs (2 to 22 atoms): 20 to 61 s each on 8 vCPUs (AMD EPYC, Intel Xeon).", "search for the step's paths with the learned potential PET-MAD and D3(BJ) (184 atoms): 19,237 s on 16 vCPUs (AMD EPYC).", "rev-vdW-DF2 single point of a molecule in our DFT code, with a search for lower electronic states, 2 runs (2 to 7 atoms): 20 to 30 s each on 8 vCPUs (AMD EPYC).", "RPBE single point of a molecule in our DFT code, with a search for lower electronic states, 2 runs (2 to 7 atoms): 9 to 20 s each on 8 vCPUs (AMD EPYC).", "HSE06-D3(BJ) single point of a molecule in our DFT code, with a search for lower electronic states, 2 runs (2 to 7 atoms): 11 to 24 s each on 8 vCPUs (AMD EPYC).", "ωB97M-V single point of a molecule in our DFT code, with a search for lower electronic states, 2 runs (2 to 7 atoms): 33 to 69 s each on 8 vCPUs (AMD EPYC, AMD EPYC 9755).", "rev-vdW-DF2 single point in our DFT code, with a search for lower electronic states, 2 runs (177 to 182 atoms): 74 to 77 s each on 16 vCPUs (AMD EPYC, Intel Xeon).", "RPBE single point in our DFT code, with a search for lower electronic states, 2 runs (177 to 182 atoms): 39 to 47 s each on 16 vCPUs (AMD EPYC).", "HSE06-D3(BJ) single point in our DFT code, with a search for lower electronic states (182 atoms): 23 s on one H200.", "ωB97M-V single point in our DFT code, with a search for lower electronic states, 2 runs (177 to 182 atoms): 37 to 42 s each on one H100.", "HSE06-D3(BJ) single point in our DFT code, with a search for lower electronic states (177 atoms): 18 s on one H100.", "r²SCAN+rVV10 force constants by finite differences in our DFT code, 5 runs (177 to 184 atoms): 906 to 3,423 s each on 16 vCPUs (AMD EPYC, AMD EPYC 9755, Intel Xeon).", "r²SCAN+rVV10 force constants by finite differences in our DFT code, 2 runs (2 to 7 atoms): 64 to 243 s each on 8 vCPUs (AMD EPYC).", "r²SCAN+rVV10 search for saddles and their ends in our DFT code, with the learned potential PET-MAD choosing the steps (184 atoms): 5,496 s on 16 vCPUs (AMD EPYC).", "rev-vdW-DF2 single points on 2 structures in our DFT code, with a search for lower electronic states (184 atoms): 273 s on 16 vCPUs (AMD EPYC 9755).", "RPBE single points on 2 structures in our DFT code, with a search for lower electronic states (184 atoms): 154 s on 16 vCPUs (Intel Xeon 6975P-C).", "HSE06-D3(BJ) single points on 2 structures in our DFT code, with a search for lower electronic states (184 atoms): 33 s on one H100.", "ωB97M-V single points on 2 structures in our DFT code, with a search for lower electronic states (184 atoms): 71 s on one H100."]}